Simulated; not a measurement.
{"formula": "BaSrZn2O2Se2", "space_group": "P3m1", "property": "surface energy and band edges", "of": {"face": "(1 0 -1 0)", "terminations": ["half a plane of Zn2O2, with BaSe at 1.18 Å beneath it as cut", "half a plane of Zn2O2, with SrSe at 1.18 Å beneath it as cut"]}, "method": {"name": "r²SCAN on a slab, with HSE06 for the band edges that are marked so", "program": "dft", "known_error": "In our tests on ten faces, ionisation energies were on average 0.4 eV off in HSE06 and 0.8 in r²SCAN, and up to 1.1 and 1.7 too low (MgO), and seven faces' affinities 0.3 and 0.4 eV off on average, and up to 0.9 and 1.2; the surface energy is untested."}, "notes": ["The cut leaves half of one plane on each side, and a face that ends in a whole plane can have very different values.", "The slab's two sides differ, so its energy and stress are their means, and any pair of numbers is in the order of the terminations.", "The slab is bare and stoichiometric. A learned potential (PET-OMat) chose its cut and starting positions, from which r²SCAN relaxed it, with its middle held. A reconstruction may have been missed.", "The remaining notes are on the crystal's structure and ground state.", "The gap in r²SCAN is typically 20 to 30% too narrow, by our tests."], "caution": "Some of these results are doubtful; see the notes after them.", "structure": {"cell": {"a": 4.091, "c": 12.048}, "sites": [["Ba", "1a", 0, 0, 0], ["Sr", "1b", "1/3", "2/3", 0.4996], ["Zn", "1c", "2/3", "1/3", 0.2891], ["Zn", "1c", "2/3", "1/3", 0.7716], ["O", "1c", "2/3", "1/3", 0.4456], ["O", "1c", "2/3", "1/3", 0.9285], ["Se", "1a", 0, 0, 0.6974], ["Se", "1b", "1/3", "2/3", 0.2145]], "relaxed_in": "r²SCAN", "starting_structure": "a calculated one from the Open Quantum Materials Database", "slab": {"atoms": 40, "thickness_A": 17.7, "surface_cell": {"a": 4.09, "b": 12.05, "gamma": 90.0}}}, "values": {"mean_surface_energy_J_per_m2": 0.47, "ionisation_energy_eV": [4.89, 4.97], "electron_affinity_eV": [2.3, 2.38], "ionisation_energy_hse06_eV": [5.25, 5.32], "electron_affinity_hse06_eV": [2.11, 2.18], "mean_tensile_surface_stress_averaged_over_directions_N_per_m": 0.3, "outer_atoms_move_out_from_slab_middle_A": [{"Zn": -0.66, "O": -0.27}, {"Zn": -0.78, "O": -0.56}]}, "ground_state": {"method": "r²SCAN", "program": "dft", "energy_above_hull_meV_per_atom": 24, "magnetic_order": "none"}, "notes_on_the_results": {"notes": ["The surface stress isn't converged with thickness: a thinner slab gives 0.0 N/m.", "The cut breaks 4.1 Zn–Se (2.53 Å), 2.0 Ba–O (2.51 Å), 2.0 Ba–Se (3.50 Å), 2.0 Sr–O (2.45 Å) and 2.0 Sr–Se (3.36 Å) bonds per nm², for the two new faces together."]}, "run_times": {"this_property": ["The learned potential PET-OMat, first guess at the structure, which DFT may not use (8 atoms): 9 s on 4 vCPUs (AMD EPYC).", "The learned potential PET-OMat, screening and relaxations of candidate slabs, 4 runs (at most 128 atoms): from 31 s (1 face) to 3.7 min (12 faces) on 16 vCPUs (AMD EPYC), summing to 7.1 min.", "r²SCAN relaxation in a fixed cell, 4 runs (cell with vacuum): from 30 s (24 atoms, 8 k-points, 6 steps) to 1.7 min (72 atoms, 6 k-points, 5 steps) on 16 vCPUs (Intel Xeon), summing to 4.5 min.", "r²SCAN single point, 6 runs (cell with vacuum): from 18 s (48 atoms, 6 k-points) to 57 s (48 atoms, 10 k-points) on 16 vCPUs, summing to 3.5 min.", "r²SCAN single point, 7 runs: from 9 s (8 atoms, 72 k-points) to 39 s (24 atoms, 3 k-points, cell with vacuum) on 4 vCPUs (Intel Xeon), summing to 2.8 min.", "r²SCAN single point with band energies, 2 runs (cell with vacuum): 85 s (40 atoms, 10 k-points, bands at 21 k-points) and 3.6 min (72 atoms, 6 k-points, bands at 17 k-points) on 16 vCPUs (Intel Xeon).", "r²SCAN single point with band energies, 2 runs (8 atoms, bands at 1 k-point): 8 s (72 k-points) and 12 s (50 k-points) on 4 vCPUs (Intel Xeon).", "HSE06 single point (8 atoms, 72 k-points): 11 s on 16 vCPUs (AMD EPYC).", "HSE06 single point, 2 runs (cell with vacuum): 37 s (24 atoms, 3 k-points) and 95 s (48 atoms, 2 k-points) on 16 vCPUs (Intel Xeon).", "Together these used 6.2 vCPU-hours.", "These runs were for 4 cuts of its faces together."]}}